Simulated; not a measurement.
{"formula": "La2O2Te", "space_group": "I4/mmm", "property": "relaxed structure and ground state", "method": {"name": "r²SCAN+rVV10", "program": "dft", "spin_orbit_shift_from": {"band gap": "r²SCAN+rVV10+SOC", "formation energy": "r²SCAN+rVV10+SOC"}, "in_general": "The crystal is relaxed with density functional theory in a plane-wave PAW code, using r²SCAN+rVV10, with spin. That is r²SCAN, a meta-GGA functional, with the nonlocal rVV10 term for dispersion forces. DFT starts from a learned potential's guess (PET-MAD or PET-OMat) where that lies near the starting structure, and from the starting structure too where the guess goes far. A few collinear magnetic orders are tried wherever a moment survives, and the relaxation keeps the starting symmetry unless such an order lowers it. All this is at 0 K, for perfectly ordered crystals, without zero-point energy, spin–orbit coupling or a Hubbard U."}, "structure": {"cell": {"a": 4.116, "c": 13.059}, "sites": [["La", "4e", 0, 0, 0.3416], ["O", "4d", 0, 0.5, 0.25], ["Te", "2a", 0, 0, 0]], "relaxed_in": "r²SCAN+rVV10", "starting_structure": "a measured one from the Crystallography Open Database", "before_relaxation": {"space_group": "I4/mmm", "cell": {"a": 4.123, "c": 13.096}, "sites": [["La", "4e", 0, 0, 0.3417], ["O", "4d", 0, 0.5, 0.25], ["Te", "2a", 0, 0, 0]]}}, "values": {"volume_Å3_per_atom": 22.12, "density_g_per_cm3": 6.57, "formation_energy_eV_per_atom": -3.34, "cohesive_energy_eV_per_atom": 6.67, "band_gap_eV": 2.46, "least_direct_gap_eV": 2.57, "formation_energy_with_spin_orbit_eV_per_atom": -3.338, "band_gap_with_spin_orbit_eV": 2.26, "magnetic_order": "none"}, "measured": ["Measured at an unlisted temperature: a = 4.123 Å and c = 13.096 Å (Weber and Schleid, Zeitschrift für anorganische und allgemeine Chemie 625, 1833, 1999; COD 1522145). The relaxed volume is 0.6% smaller. In the measured cell, the relaxed fractional coordinates put every atom within 0.01 Å of its measured place."], "notes_on_the_results": {"notes": ["Relaxed La₂O₂Te: space group I4/mmm, 5 atoms in the primitive cell, 22.12 Å³ per atom, 6.57 g/cm³", "Neighbours: La has 4 O at 2.38 Å and 4 Te at 3.57 Å [LaO₄Te₄ square antiprism]. O has 4 La at 2.38 Å. Te has 8 La at 3.57 Å. The shortest La–La distance is 3.77 Å.", "Formation energy: −3.340 eV per atom, from double hcp La (space group P6_3/mmc), O₂ molecules and trigonal Te (space group P3_121).", "Magnetism: no moments survive from a start with parallel spins.", "Band gap (r²SCAN+rVV10): 2.46 eV, indirect, from a point near k = (0.27, 0, 0) to the zone-boundary point k = (0, 0, 1). The least direct gap is 2.57 eV, at Γ. Here k is in the reciprocal axes of the conventional cell.", "Band gap in r²SCAN+rVV10, with spin–orbit coupling: 2.26 eV, against 2.46 eV without it. With it the least direct gap is 2.31 eV.", "In r²SCAN+rVV10 the coupling raises the formation energy by 0.002 eV per atom, to −3.338."]}, "run_times": {"this_calculation": ["r²SCAN+rVV10 single point, 3 runs (5 atoms): from 3 s (75 k-points) to 11 s (100 k-points, spin-polarised) on 4 vCPUs, summing to 19 s.", "r²SCAN+rVV10 relaxation (5 atoms, 100 k-points, 6 steps): 5 s on 4 vCPUs (AMD EPYC 9R45).", "r²SCAN+rVV10 single point with band energies, 2 runs (5 atoms, 100 k-points): 5 s (bands at 26 k-points) and 14 s (bands at 61 k-points) on 4 vCPUs.", "r²SCAN+rVV10+SOC single point with band energies, 2 runs (5 atoms, 75 k-points): 6 s (bands at 9 k-points) and 24 s (with a search for the band edges over many further k-points) on 4 vCPUs.", "Together these used 4.9 vCPU-minutes."]}}